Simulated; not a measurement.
{"formula": "Ba3SrBi2S", "space_group": "Immm", "property": "Bader charges", "method": {"name": "r²SCAN+rVV10, with Bader's analysis of the density", "program": "our DFT code", "known_error": "In our tests on over 100 crystals, our DFT code's and VASP's mean charges of an element differed by 0.01 e in the median, and by about 0.3 e at most, in perchlorates, where our DFT code's match a calculation with all the electrons."}, "notes": ["Sites are numbered by element in the order of the structure's list, and are given only where an element's atoms differ by 0.05 e or more.", "A Bader charge is not an oxidation state: in a salt it's usually smaller, and in an alloy it also counts how the atoms share the space.", "Our own script averages the atoms' charges, and gives any maximum of the density on a bond between two like atoms of a non-metal or metalloid to those atoms.", "The values leave out spin–orbit coupling.", "The remaining notes are on the crystal's structure and ground state.", "The ground state's two gaps alone don't show whether spin–orbit coupling has inverted the bands.", "Without spin–orbit coupling, the gap in r²SCAN+rVV10 of a compound of Pb, Bi or Po can be far wider than the real one, as it is in PbTe and Bi₂Te₃.", "With spin–orbit coupling a gap in r²SCAN+rVV10 is usually too narrow, unless the bands are inverted, so it needn't be nearer the real one than the gap without."], "values": {"mean_charges_e": {"Ba": 1.32, "Sr": 1.41, "Bi": -1.93, "S": -1.5}, "charges_of_unlike_sites_e": {"Ba1": 1.27, "Ba2": 1.34}, "mean_basin_volumes_Å3": {"Ba": 32.9, "Sr": 21.6, "Bi": 71.6, "S": 30.7}}, "structure": {"cell": {"a": 5.567, "b": 5.757, "c": 18.362}, "sites": [["Ba", "2a", 0, 0, 0], ["Ba", "4j", 0.5, 0, 0.324], ["Sr", "2c", 0.5, 0.5, 0], ["Bi", "4j", 0.5, 0, 0.1323], ["S", "2d", 0.5, 0, 0.5]], "relaxed_in": "r²SCAN+rVV10", "starting_structure": "a calculated one from the Alexandria database"}, "ground_state": {"method": "r²SCAN+rVV10", "program": "our DFT code", "energy_above_hull_meV_per_atom": 79, "magnetic_order": "none"}, "run_times": {"this_property": ["Our DFT code, r²SCAN+rVV10 single point with Bader charges (7 atoms, 147 k-points): 26 s on 4 vCPUs (AMD EPYC)."]}}